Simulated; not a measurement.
{"material": "amorphous Si₀.₆Ge₀.₄O₂ on monolayer MoS₂", "family": "amorphous insulators on monolayer channels", "design": {"channel": "MoS2", "host": "Si", "guest": "Ge", "share": 0.4, "nitrogen": 0}, "what": "one cell of amorphous Si₀.₆Ge₀.₄O₂", "formula": "Ge15O76Si23", "method": "Quenched from the melt with the learned potential PET-MAD, which also gave the vibrations, and relaxed with its cell in r²SCAN (our DFT code). The gap with vibrations is from one snapshot, so its difference from the gap at rest is noisy. A gap is at Γ. It passes over one filled level for every 20 anions, and up to as many empty ones that are spread over fewer than ten atoms. The optical permittivity is from r²SCAN in VASP.", "check_against_measurements": {"summary": "This method failed its check, against 20 barriers for holes by photoemission on MoS₂ and WS₂ of one or more layers. A change of insulator was 1.31 eV off (root mean square), where 0.5 was allowed and predicting no change gives 1.28. The values were 1.0 eV off, and the worst, one each of TiO₂ and ZnO, 2.5 eV. Three changes of channel on silica were 0.95 eV off, against 0.57. Six conduction edges by internal photoemission were from 0.4 eV too low to 1.4 eV too high. These figures are from before hydrogen was tethered to the anions in the melt. The channel's gap, which the barrier for electrons subtracts, is unchecked, as are the density, the permittivity and the bonds.", "properties": {}}, "caveats": ["By our own rule, a cell is partly crystallised if its cations' strongest Bragg peak is over half a perfect crystal's. Glassy ones have 0.15 to 0.4 of it, and some lie between.", "The hybrid's gaps of these glasses can miss those of real films by about 2 eV either way. Silica's is 9.9 eV against a measured 8.9 (Afanas'ev and Stesmans, 2000)."], "quench_ps": 13.8, "partly_crystallised": false, "density_g_cm3": 2.888, "optical_permittivity_zz": 2.332, "gap_ev": {"r2scan": 4.96, "hse06": 6.19, "dielectric_dependent_pbe0": 8.912, "dielectric_dependent_pbe0_with_vibrations": 8.595}, "cations": {"Ge": {"anions_around": 4.0, "median_bond_angstrom": 1.746}, "Si": {"anions_around": 4.0, "median_bond_angstrom": 1.621}}, "largest_force_left_ev_angstrom": 0.034, "structure_from_learned_potential": {"lattice_angstrom": [[11.92, 0.0, 0.0], [0.0, 11.92, 0.0], [0.0, 0.0, 11.92]], "sites_fractional": [["O", 0.3342, 0.743, 0.5929], ["O", 0.5281, 0.2956, 0.4053], ["O", 0.3195, 0.4166, 0.3756], ["O", 0.5602, 0.947, 0.2229], ["Si", 0.7919, 0.1742, 0.4732], ["Si", 0.9618, 0.9924, 0.5752], ["Ge", 0.9252, 0.3681, 0.8142], ["Si", 0.8285, 0.4178, 0.5689], ["O", 0.25, 0.1659, 0.4739], ["O", 0.2574, 0.6165, 0.4323], ["O", 0.9692, 0.6812, 0.4521], ["Si", 0.5288, 0.9455, 0.8514], ["O", 0.4768, 0.8585, 0.4245], ["O", 0.8823, 0.4396, 0.6933], ["O", 0.2293, 0.0813, 0.9301], ["Si", 0.9807, 0.5549, 0.4028], ["Ge", 0.6654, 0.6058, 0.6136], ["O", 0.9722, 0.5712, 0.2662], ["O", 0.5293, 0.7524, 0.1002], ["Ge", 0.2169, 0.0613, 0.571], ["O", 0.1682, 0.0351, 0.2882], ["Ge", 0.0297, 0.8701, 0.0545], ["O", 0.5579, 0.9637, 0.9842], ["Si", 0.6773, 0.1457, 0.8191], ["O", 0.2179, 0.8178, 0.2028], ["O", 0.3592, 0.2098, 0.2644], ["Si", 0.2388, 0.9175, 0.2924], ["O", 0.8114, 0.0003, 0.1976], ["O", 0.6671, 0.1808, 0.949], ["O", 0.8772, 0.0754, 0.5095], ["O", 0.9257, 0.8522, 0.9537], ["O", 0.0372, 0.4345, 0.8779], ["O", 0.5693, 0.82, 0.8159], ["Ge", 0.0543, 0.2576, 0.1806], ["O", 0.4077, 0.6012, 0.8192], ["O", 0.1451, 0.6252, 0.8436], ["O", 0.4692, 0.409, 0.7257], ["O", 0.9715, 0.0243, 0.7064], ["O", 0.0818, 0.004, 0.0775], ["Si", 0.2641, 0.7942, 0.0745], ["Si", 0.8396, 0.8688, 0.2263], ["Si", 0.9402, 0.124, 0.7905], ["O", 0.7528, 0.7825, 0.1699], ["O", 0.3132, 0.5297, 0.6314], ["O", 0.8847, 0.4848, 0.4652], ["O", 0.6671, 0.1588, 0.523], ["O", 0.2464, 0.4746, 0.9556], ["O", 0.7927, 0.2151, 0.1184], ["Si", 0.1206, 0.5252, 0.9328], ["O", 0.133, 0.6547, 0.6239], ["Si", 0.541, 0.1826, 0.4807], ["Si", 0.4306, 0.5355, 0.7005], ["O", 0.1491, 0.8022, 0.0028], ["O", 0.3358, 0.9751, 0.5799], ["O", 0.7105, 0.706, 0.9538], ["O", 0.6322, 0.2512, 0.746], ["O", 0.4038, 0.2049, 0.8205], ["Si", 0.5669, 0.4621, 0.1068], ["Ge", 0.3629, 0.5654, 0.955], ["O", 0.7318, 0.7039, 0.5235], ["Si", 0.7384, 0.2781, 0.0109], ["Si", 0.0576, 0.5149, 0.1753], ["O", 0.0685, 0.826, 0.7618], ["Ge", 0.6647, 0.6993, 0.0921], ["O", 0.6034, 0.0377, 0.7866], ["O", 0.4925, 0.4117, 0.2086], ["O", 0.9438, 0.6662, 0.7659], ["Si", 0.2558, 0.6342, 0.5675], ["O", 0.9656, 0.8373, 0.182], ["O", 0.9788, 0.2472, 0.7506], ["O", 0.0888, 0.0038, 0.5278], ["Si", 0.0788, 0.6882, 0.7434], ["Ge", 0.4893, 0.2665, 0.7181], ["O", 0.3564, 0.8939, 0.0589], ["O", 0.0044, 0.3909, 0.1557], ["Ge", 0.4985, 0.8949, 0.0976], ["O", 0.2332, 0.8564, 0.4132], ["O", 0.2147, 0.111, 0.708], ["O", 0.5103, 0.0748, 0.4049], ["O", 0.5187, 0.6002, 0.6171], ["Si", 0.6874, 0.7516, 0.8278], ["Ge", 0.9265, 0.8099, 0.8128], ["Si", 0.2172, 0.5048, 0.3633], ["Ge", 0.8562, 0.77, 0.4781], ["Ge", 0.4233, 0.3349, 0.3106], ["Ge", 0.2335, 0.1628, 0.3285], ["O", 0.3978, 0.9658, 0.8189], ["O", 0.3201, 0.6753, 0.043], ["O", 0.8293, 0.3344, 0.9229], ["O", 0.4819, 0.5034, 0.0099], ["Ge", 0.3151, 0.0877, 0.8135], ["O", 0.4617, 0.199, 0.5908], ["O", 0.836, 0.2888, 0.53], ["Si", 0.8324, 0.1335, 0.2192], ["O", 0.0663, 0.571, 0.0513], ["O", 0.9111, 0.8659, 0.5746], ["O", 0.0963, 0.4845, 0.4264], ["O", 0.8294, 0.8532, 0.3611], ["O", 0.0011, 0.1004, 0.9077], ["Ge", 0.3508, 0.8531, 0.502], ["O", 0.7855, 0.8387, 0.7853], ["O", 0.1197, 0.219, 0.0563], ["O", 0.7781, 0.1739, 0.3376], ["O", 0.702, 0.4688, 0.5775], ["Si", 0.4848, 0.9636, 0.3353], ["O", 0.3624, 0.9717, 0.2788], ["O", 0.6925, 0.6393, 0.7526], ["Si", 0.1099, 0.1017, 0.9887], ["O", 0.9653, 0.1547, 0.2291], ["O", 0.649, 0.565, 0.1466], ["O", 0.6515, 0.3704, 0.0555], ["O", 0.1838, 0.5206, 0.2313], ["O", 0.1445, 0.2729, 0.2938], ["O", 0.8061, 0.1198, 0.7946]]}, "structure_after_r2scan": {"lattice_angstrom": [[11.968, -0.154, 0.299], [-0.154, 12.004, -0.002], [0.299, -0.002, 11.823]], "sites_fractional": [["O", 0.3336, 0.7391, 0.5913], ["O", 0.5196, 0.2902, 0.3908], ["O", 0.3045, 0.4008, 0.3794], ["O", 0.5465, 0.9533, 0.2111], ["Si", 0.7996, 0.1776, 0.4754], ["Si", 0.9594, 0.9982, 0.582], ["Ge", 0.9239, 0.3661, 0.8254], ["Si", 0.8264, 0.4158, 0.5846], ["O", 0.2592, 0.1626, 0.4641], ["O", 0.2674, 0.6067, 0.4325], ["O", 0.9739, 0.6831, 0.4514], ["Si", 0.536, 0.949, 0.8402], ["O", 0.464, 0.8569, 0.4135], ["O", 0.8772, 0.4362, 0.7085], ["O", 0.243, 0.0712, 0.9216], ["Si", 0.982, 0.554, 0.4108], ["Ge", 0.6697, 0.605, 0.6204], ["O", 0.9738, 0.5591, 0.2732], ["O", 0.5243, 0.7584, 0.0916], ["Ge", 0.2193, 0.067, 0.5702], ["O", 0.1542, 0.0248, 0.293], ["Ge", 0.0307, 0.8727, 0.0497], ["O", 0.552, 0.9712, 0.9746], ["Si", 0.6816, 0.1524, 0.8211], ["O", 0.2113, 0.812, 0.2059], ["O", 0.3458, 0.2101, 0.2492], ["Si", 0.227, 0.9115, 0.2963], ["O", 0.801, 0.0019, 0.2085], ["O", 0.648, 0.1941, 0.9475], ["O", 0.8706, 0.0767, 0.5241], ["O", 0.933, 0.8655, 0.946], ["O", 0.0345, 0.4362, 0.8842], ["O", 0.5791, 0.8244, 0.8118], ["Ge", 0.0612, 0.2519, 0.1692], ["O", 0.4099, 0.5993, 0.8192], ["O", 0.1469, 0.6255, 0.8444], ["O", 0.4769, 0.4093, 0.7235], ["O", 0.9653, 0.0223, 0.717], ["O", 0.0972, 0.9992, 0.0741], ["Si", 0.2578, 0.79, 0.0747], ["Si", 0.8321, 0.872, 0.2301], ["Si", 0.9454, 0.1254, 0.8031], ["O", 0.7399, 0.7868, 0.1817], ["O", 0.3195, 0.5256, 0.6332], ["O", 0.8855, 0.4872, 0.4818], ["O", 0.6668, 0.1613, 0.499], ["O", 0.2431, 0.4736, 0.9541], ["O", 0.7566, 0.2092, 0.1299], ["Si", 0.1204, 0.5259, 0.9351], ["O", 0.1356, 0.6414, 0.6245], ["Si", 0.5395, 0.182, 0.4692], ["Si", 0.4347, 0.5334, 0.7003], ["O", 0.1454, 0.7945, 0.0046], ["O", 0.3257, 0.9708, 0.5774], ["O", 0.7165, 0.7211, 0.9564], ["O", 0.6475, 0.2525, 0.7363], ["O", 0.4206, 0.2021, 0.8189], ["Si", 0.5572, 0.4692, 0.1083], ["Ge", 0.3608, 0.5641, 0.9566], ["O", 0.7395, 0.7025, 0.529], ["Si", 0.723, 0.2794, 0.0201], ["Si", 0.0631, 0.5098, 0.179], ["O", 0.0787, 0.8234, 0.7527], ["Ge", 0.6587, 0.7086, 0.0936], ["O", 0.6171, 0.0421, 0.7786], ["O", 0.4768, 0.423, 0.2126], ["O", 0.9475, 0.6676, 0.7737], ["Si", 0.2613, 0.6256, 0.5689], ["O", 0.9555, 0.842, 0.1761], ["O", 0.9809, 0.2489, 0.7577], ["O", 0.0861, 0.0224, 0.5325], ["Si", 0.083, 0.6852, 0.7444], ["Ge", 0.5047, 0.2695, 0.7135], ["O", 0.3497, 0.8914, 0.0545], ["O", 0.0171, 0.3853, 0.1511], ["Ge", 0.4902, 0.8979, 0.0874], ["O", 0.2203, 0.8489, 0.4179], ["O", 0.2297, 0.1228, 0.7046], ["O", 0.5028, 0.0726, 0.4004], ["O", 0.5245, 0.6027, 0.617], ["Si", 0.694, 0.7572, 0.8276], ["Ge", 0.9348, 0.8144, 0.8074], ["Si", 0.2165, 0.4989, 0.3663], ["Ge", 0.8633, 0.7718, 0.48], ["Ge", 0.4114, 0.3292, 0.3065], ["Ge", 0.224, 0.1535, 0.3229], ["O", 0.41, 0.9663, 0.7996], ["O", 0.3157, 0.6731, 0.0444], ["O", 0.8279, 0.3326, 0.9395], ["O", 0.477, 0.5036, 0.009], ["Ge", 0.3297, 0.0873, 0.8024], ["O", 0.4698, 0.2013, 0.5889], ["O", 0.8343, 0.2883, 0.5437], ["Si", 0.8293, 0.1351, 0.2119], ["O", 0.0698, 0.5722, 0.0574], ["O", 0.9195, 0.8686, 0.5736], ["O", 0.0945, 0.4853, 0.4337], ["O", 0.8315, 0.8533, 0.3657], ["O", 0.0174, 0.1048, 0.9112], ["Ge", 0.3393, 0.8495, 0.4993], ["O", 0.796, 0.8404, 0.7794], ["O", 0.1496, 0.214, 0.0554], ["O", 0.8197, 0.1847, 0.3396], ["O", 0.7013, 0.4659, 0.5939], ["Si", 0.4726, 0.9648, 0.3285], ["O", 0.3486, 0.975, 0.2823], ["O", 0.6934, 0.6409, 0.7593], ["Si", 0.1268, 0.0993, 0.9863], ["O", 0.9562, 0.1523, 0.1649], ["O", 0.6368, 0.5743, 0.1451], ["O", 0.6433, 0.3771, 0.0634], ["O", 0.1868, 0.5153, 0.2339], ["O", 0.1212, 0.2507, 0.3], ["O", 0.8118, 0.1254, 0.8233]]}, "run_times": ["r²SCAN and HSE06 on the channel in our DFT code, 2 runs (3 to 12 atoms): 8 to 30 s each on 16 vCPUs (AMD EPYC, Intel Xeon).", "melt, quench and vibrations of the glass with PET-MAD, 6 runs (114 atoms): 1,279 to 2,424 s each on 4 vCPUs (AMD EPYC, Intel Xeon).", "r²SCAN relaxation of the glass in our DFT code, 6 runs (114 atoms): 92 to 279 s each on 16 vCPUs (AMD EPYC, Intel Xeon).", "levels of the glass in our DFT code, once with HSE06 and twice with dielectric-dependent PBE0, 6 runs (114 atoms): 265 to 495 s each on 16 vCPUs (AMD EPYC, Intel Xeon).", "melt and quench of the film with PET-MAD, 16 runs (138 atoms): 881 to 2,428 s each on 4 vCPUs (AMD EPYC, Intel Xeon).", "relaxation of the sheet on the film with PET-MAD and D3, 16 runs (174 atoms): 375 to 649 s each on 4 vCPUs (AMD EPYC, Intel Xeon).", "r²SCAN+rVV10 relaxation of the stack in our DFT code, 16 runs (174 atoms): 62 to 186 s each on 16 vCPUs (AMD EPYC, Intel Xeon)."]}